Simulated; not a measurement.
{"material": "amorphous SiO₂/largely crystalline HfO₂ with an oxide layer of 75% Pb and 25% Sm", "family": "dipole layers between amorphous silica and largely crystalline hafnia", "design": {"dopant": "Pb", "codopant": "Sm", "share": 25}, "added_cations_1e14_per_cm2": {"Pb": 5.44, "Sm": 1.81}, "method": "Learned potentials made this structure. NEP89 quenched the two films, and PET-MAD relaxed them, and then, with every mass set to 25 u, melted the middle of the stack at 5000 K, held it at 3200 K for 4.5 ps, cooled it to 1400 K in 9 ps and then to 100 K, and relaxed it. r²SCAN in our DFT code at 500 eV (PAW, Γ point, dipole correction) then relaxed it for up to 12 steps, towards 0.12 eV/Å. Atoms tagged 0 stayed where the potentials put them, and those tagged 2 moved as one body. The undoped stacks' and crystalline oxides' values were calculated beforehand in our DFT code, with the same PAW files. A threshold shift is the vacuum step of a blank, which is the same stack with a layer of HfO₂, less this stack's. The learned potential is poor for open 4f shells, so it melted Y in place of Sm, and only the DFT relaxation tells the two apart. There Sm is trivalent, with its 4f electrons held in the core, so their levels are left out of the gap.", "check_against_measurements": "This method missed its check: for six elements, differences between mean shifts were 0.32 V off, where 0.25 was allowed and predicting no change gives 0.44. That supports a large change's direction, and not its size. The other quantities are unchecked. No measured shift was compared for Pb. No measured shift was compared for Sm.", "limits": "There is no silicon channel, gate metal or fixed charge, and the layer was put at the interface by hand. The potentials have no explicit long-range electrostatics. PET-MAD's energies favour large dipoles more than r²SCAN's do, so it probably exaggerates differences between layers. The slab's free faces can set its gap. The melt's height is fixed by an assumed volume for each oxide, which the added thickness mostly repeats.", "note": "This is one small glass. Its step scatters from glass to glass by 0.6 to 1.2 V, depending on the layer, so only the mean of many is a prediction. A state's shares are as our DFT code divides it among the atoms, and another division would give other shares.", "caution": "Some of these results are doubtful; see the notes after them.", "zero_of_the_shifts": "The blank only adds HfO₂ to HfO₂, which should shift nothing, yet its vacuum step lies 0.26 ± 0.05 V from that of the stack with no layer, for an unknown cause. So the zero of these shifts is unsure by about that much, and those from the blank were mostly more negative than the measured ones.", "threshold_shift_of_all_cells_V": {"mean": -0.701, "standard_error": 0.072, "cells": 126, "mean_from_the_stack_with_no_layer": -0.436}, "r2SCAN": {"vacuum_step_hafnia_less_silica_eV": -0.082, "slab_gap_eV": 3.133, "highest_filled_state_shares": {"O": 0.95, "Si": 0.0, "Hf": 0.05, "Pb": 0.0, "Sm": 0.0}, "lowest_empty_state_shares": {"O": 0.4, "Si": 0.02, "Hf": 0.01, "Pb": 0.55, "Sm": 0.01}, "threshold_shift_V": -1.257, "largest_force_left_eV_per_angstrom": 0.089, "dopants": {"Pb": {"effective_coordination_number": 3.7, "oxygen_bond_angstrom": 2.351, "share_of_its_oxygens_on_Si": 0.68, "share_of_its_oxygens_on_Hf": 0.5}, "Sm": {"effective_coordination_number": 5.44, "oxygen_bond_angstrom": 2.372, "share_of_its_oxygens_on_Si": 0.83, "share_of_its_oxygens_on_Hf": 0.58}}, "Si_O_Si_bridges": 37, "oxygens_on_one_Si": 22, "O_O_bonds": 0}, "structure_from_the_learned_potentials": {"cell_angstrom": [10.5, 10.5, 30.0], "elements": "O Si O O O O Si O O O Si O O O Si O O Si O Si O Si O O O Si O Si Si O Si Si O O O O Si O O O O O Si O O O O O Si Si Si Si O O O O O O O O Si O O Si Si Si O O Si O Si O Hf O O O Hf Hf Hf O O O Hf Hf O O O Hf Hf O O Hf O O O O Hf O O Hf Hf Hf O O O O O O Hf O Hf O O O O O Hf O Hf Hf O Hf O Hf O O O O O O Hf O Hf O O O O O Hf Hf O O O O O O Pb O Pb Pb Pb O Sm O Pb O Sm O O O Pb", "tags": "10101111011001011011101010001011110111000010000100101010010000010110110022222221112212211212111112211222112221112121212121212121221122121211121111111111111111111", "positions_angstrom": [[10.386, 8.248, 15.725], [9.276, 6.598, 8.978], [2.534, 0.302, 11.266], [2.996, 5.014, 5.261], [7.11, 2.342, 11.212], [4.067, 4.621, 12.517], [10.219, 4.66, 12.846], [10.196, 0.164, 11.207], [1.563, 6.036, 6.992], [8.815, 6.294, 10.451], [1.045, 0.86, 11.833], [9.256, 2.443, 7.546], [2.486, 1.594, 8.986], [8.466, 0.994, 13.044], [8.118, 1.306, 7.435], [8.912, 8.864, 12.646], [3.58, 2.62, 14.591], [5.619, 5.34, 8.532], [5.014, 1.012, 10.311], [3.437, 0.606, 9.948], [9.098, 3.521, 12.578], [3.418, 9.474, 7.515], [7.438, 0.79, 16.62], [8.483, 7.932, 8.46], [6.853, 3.419, 16.368], [4.455, 5.193, 5.964], [5.246, 6.572, 5.602], [1.819, 4.564, 6.329], [1.304, 7.491, 15.577], [4.248, 5.209, 7.622], [7.92, 2.365, 16.911], [1.256, 3.7, 10.359], [9.594, 6.116, 13.084], [0.603, 4.809, 11.421], [0.328, 7.123, 8.925], [0.648, 4.265, 14.126], [8.772, 10.276, 11.956], [2.816, 4.126, 10.237], [0.644, 3.569, 8.833], [4.739, 2.2, 7.678], [10.146, 8.079, 6.551], [4.772, 8.794, 6.94], [6.596, 9.85, 16.787], [6.522, 4.073, 8.013], [7.016, 1.912, 6.401], [3.622, 9.763, 9.118], [6.17, 6.789, 8.06], [7.442, 10.293, 10.957], [5.922, 2.996, 6.922], [5.887, 7.631, 6.687], [6.678, 1.072, 10.286], [8.675, 8.676, 7.034], [5.247, 9.744, 15.901], [8.685, 10.321, 7.083], [1.046, 2.374, 11.271], [0.257, 4.085, 6.226], [2.465, 3.141, 6.85], [1.963, 7.291, 14.108], [2.119, 8.528, 7.368], [7.323, 1.287, 8.849], [10.026, 3.853, 7.679], [3.101, 0.407, 6.782], [5.366, 3.873, 5.662], [3.768, 5.246, 11.004], [0.922, 7.451, 7.431], [7.885, 2.484, 12.663], [3.057, 6.649, 11.192], [9.201, 5.213, 8.079], [3.218, 2.206, 16.154], [5.176, 5.276, 10.1], [3.167, 1.871, 7.53], [7.318, 8.254, 6.197], [9.64, 2.464, 23.209], [8.286, 9.468, 24.67], [3.035, 5.964, 24.68], [8.285, 5.963, 24.671], [9.653, 5.962, 23.202], [6.984, 4.211, 24.308], [9.653, 9.465, 23.201], [1.974, 5.632, 20.153], [8.163, 2.756, 18.465], [9.801, 0.04, 18.11], [1.738, 7.713, 24.309], [6.99, 7.714, 24.301], [0.238, 4.218, 18.34], [8.227, 0.728, 22.719], [5.836, 2.466, 24.737], [2.954, 0.997, 20.557], [2.032, 6.544, 18.247], [2.977, 4.206, 22.728], [1.063, 0.62, 20.366], [1.731, 0.716, 24.316], [2.134, 3.007, 20.247], [3.712, 7.777, 18.681], [4.361, 6.076, 21.097], [9.841, 5.801, 21.013], [8.519, 7.03, 17.272], [0.583, 2.464, 24.739], [5.506, 4.211, 22.924], [5.31, 4.467, 17.437], [3.854, 9.513, 17.489], [4.401, 5.964, 23.207], [0.257, 4.211, 22.926], [5.845, 5.969, 24.729], [9.381, 2.386, 16.157], [9.464, 9.413, 20.98], [2.989, 7.716, 22.725], [5.505, 0.718, 22.925], [4.389, 2.465, 23.216], [7.445, 0.926, 20.132], [7.364, 2.826, 20.249], [5.811, 3.95, 19.486], [5.846, 9.462, 24.731], [4.03, 9.54, 21.081], [5.516, 7.715, 22.913], [6.8, 6.018, 17.26], [6.984, 0.717, 24.308], [1.921, 3.185, 16.309], [4.4, 9.466, 23.209], [0.103, 4.084, 16.332], [3.027, 2.467, 24.697], [3.236, 7.765, 20.675], [8.228, 4.205, 22.72], [0.48, 4.17, 20.254], [0.594, 5.967, 24.733], [2.341, 8.25, 16.634], [3.034, 9.467, 24.681], [4.426, 2.422, 21.094], [0.257, 0.718, 22.926], [2.976, 0.728, 22.73], [3.787, 4.278, 20.31], [10.441, 6.916, 18.258], [1.732, 4.211, 24.316], [8.277, 2.466, 24.688], [4.679, 5.161, 15.647], [0.268, 7.714, 22.916], [9.494, 2.679, 20.821], [8.24, 7.716, 22.715], [9.689, 0.633, 19.959], [9.982, 7.587, 20.142], [3.58, 5.061, 18.362], [0.593, 9.461, 24.732], [9.168, 5.451, 16.14], [6.748, 3.022, 13.66], [7.841, 8.842, 16.404], [2.869, 0.573, 16.142], [6.982, 5.148, 14.885], [3.414, 0.337, 18.78], [3.077, 10.116, 14.084], [4.754, 2.475, 12.749], [7.755, 7.046, 12.154], [1.452, 8.097, 19.899], [2.88, 4.858, 14.535], [1.136, 0.55, 13.412], [1.033, 7.398, 11.815], [4.38, 2.639, 17.166], [9.62, 10.303, 16.077], [5.914, 9.576, 18.231], [8.216, 7.731, 19.162], [1.477, 5.935, 16.256], [6.761, 9.177, 20.384]]}, "structure_after_r2SCAN": {"cell_angstrom": [10.5, 10.5, 30.0], "elements": "O Si O O O O Si O O O Si O O O Si O O Si O Si O Si O O O Si O Si Si O Si Si O O O O Si O O O O O Si O O O O O Si Si Si Si O O O O O O O O Si O O Si Si Si O O Si O Si O Hf O O O Hf Hf Hf O O O Hf Hf O O O Hf Hf O O Hf O O O O Hf O O Hf Hf Hf O O O O O O Hf O Hf O O O O O Hf O Hf Hf O Hf O Hf O O O O O O Hf O Hf O O O O O Hf Hf O O O O O O Pb O Pb Pb Pb O Sm O Pb O Sm O O O Pb", "tags": "10101111011001011011101010001011110111000010000100101010010000010110110022222221112212211212111112211222112221112121212121212121221122121211121111111111111111111", "positions_angstrom": [[10.299, 8.33, 15.514], [9.276, 6.598, 8.978], [2.462, 0.34, 11.249], [2.996, 5.014, 5.261], [7.064, 2.461, 11.112], [3.996, 4.938, 12.406], [10.17, 4.9, 12.693], [10.145, 0.354, 11.149], [1.563, 6.036, 6.992], [8.725, 6.321, 10.422], [1.009, 0.978, 11.831], [9.256, 2.443, 7.546], [2.486, 1.594, 8.986], [8.492, 1.322, 13.006], [8.118, 1.306, 7.435], [8.933, 9.216, 12.879], [3.575, 2.57, 14.4], [5.619, 5.34, 8.532], [4.998, 1.0, 10.314], [3.414, 0.602, 9.955], [8.95, 3.872, 12.377], [3.418, 9.474, 7.515], [7.338, 0.998, 16.27], [8.483, 7.932, 8.46], [6.848, 3.658, 16.221], [4.455, 5.193, 5.964], [5.246, 6.572, 5.602], [1.819, 4.564, 6.329], [1.262, 7.67, 15.377], [4.248, 5.209, 7.622], [7.871, 2.52, 16.68], [1.264, 3.798, 10.337], [9.705, 6.419, 12.926], [0.598, 4.955, 11.302], [0.328, 7.123, 8.925], [0.523, 4.398, 13.973], [8.772, 10.525, 12.011], [2.813, 4.24, 10.164], [0.644, 3.569, 8.833], [4.739, 2.2, 7.678], [10.146, 8.079, 6.551], [4.772, 8.794, 6.94], [6.533, 10.05, 16.476], [6.522, 4.073, 8.013], [7.016, 1.912, 6.401], [3.622, 9.763, 9.118], [6.17, 6.789, 8.06], [7.431, 10.404, 11.041], [5.922, 2.996, 6.922], [5.887, 7.631, 6.687], [6.653, 1.123, 10.283], [8.675, 8.676, 7.034], [5.155, 9.948, 15.618], [8.685, 10.321, 7.083], [1.109, 2.504, 11.306], [0.257, 4.085, 6.226], [2.465, 3.141, 6.85], [1.931, 7.371, 13.919], [2.119, 8.528, 7.368], [7.323, 1.287, 8.849], [10.026, 3.853, 7.679], [3.101, 0.407, 6.782], [5.366, 3.873, 5.662], [3.711, 5.444, 10.871], [0.922, 7.451, 7.431], [7.821, 2.757, 12.553], [3.005, 6.855, 10.88], [9.201, 5.213, 8.079], [3.193, 2.411, 16.022], [5.174, 5.338, 10.082], [3.167, 1.871, 7.53], [7.318, 8.254, 6.197], [9.527, 2.728, 22.96], [8.172, 9.732, 24.421], [2.921, 6.228, 24.43], [8.172, 6.227, 24.422], [9.54, 6.226, 22.953], [6.87, 4.475, 24.059], [9.539, 9.729, 22.952], [1.886, 5.844, 19.908], [8.139, 2.767, 18.259], [9.704, 0.208, 17.709], [1.625, 7.977, 24.06], [6.877, 7.978, 24.052], [0.137, 4.354, 18.152], [8.113, 0.992, 22.47], [5.722, 2.73, 24.488], [2.835, 1.254, 20.329], [1.988, 6.754, 18.059], [2.863, 4.47, 22.479], [0.944, 0.925, 19.989], [1.617, 0.98, 24.067], [2.048, 3.261, 20.073], [3.644, 8.003, 18.451], [4.267, 6.328, 20.853], [9.765, 6.063, 20.772], [8.546, 7.302, 17.004], [0.469, 2.728, 24.49], [5.392, 4.475, 22.675], [5.32, 4.703, 17.286], [3.803, 9.735, 17.3], [4.287, 6.228, 22.958], [0.144, 4.475, 22.677], [5.732, 6.233, 24.48], [9.316, 2.6, 15.904], [9.388, 9.691, 20.673], [2.876, 7.98, 22.476], [5.391, 0.982, 22.676], [4.275, 2.729, 22.967], [7.333, 1.064, 19.908], [7.272, 2.958, 20.045], [5.8, 4.173, 19.273], [5.733, 9.726, 24.482], [3.937, 9.802, 20.857], [5.402, 7.979, 22.664], [6.798, 6.265, 17.016], [6.87, 0.981, 24.059], [1.936, 3.446, 16.075], [4.287, 9.73, 22.96], [0.027, 4.263, 16.156], [2.913, 2.731, 24.448], [3.173, 8.033, 20.449], [8.114, 4.469, 22.471], [0.37, 4.393, 20.068], [0.48, 6.231, 24.484], [2.293, 8.508, 16.348], [2.921, 9.731, 24.432], [4.352, 2.663, 20.839], [0.143, 0.982, 22.676], [2.862, 0.992, 22.481], [3.703, 4.522, 20.096], [10.402, 7.118, 18.053], [1.619, 4.475, 24.066], [8.164, 2.73, 24.439], [4.706, 5.351, 15.45], [0.154, 7.978, 22.667], [9.369, 2.911, 20.577], [8.127, 7.98, 22.466], [9.582, 0.864, 19.533], [9.918, 7.845, 19.904], [3.549, 5.284, 18.146], [0.479, 9.725, 24.483], [9.144, 5.64, 15.941], [6.647, 3.259, 13.512], [7.751, 9.031, 16.063], [2.793, 0.802, 16.086], [6.928, 5.419, 14.758], [3.425, 0.554, 18.611], [3.234, 10.553, 14.019], [4.708, 2.811, 12.496], [7.821, 7.331, 12.137], [1.388, 8.332, 19.688], [2.806, 5.077, 14.403], [1.012, 0.649, 13.402], [1.102, 7.684, 11.73], [4.372, 2.874, 16.987], [9.587, 10.513, 15.538], [5.873, 9.793, 17.934], [8.179, 7.985, 18.87], [1.428, 6.142, 16.099], [6.694, 9.351, 20.127]]}, "notes_on_the_results": {"known_limit": "Where our DFT code holds a lanthanide's 4f shell in the core, it uses pslibrary's PAW files with an added f projector. That projector was set by agreement with VASP, so a repeat in VASP isn't wholly independent. "}, "run_times": ["melt and quench of 2 cells with the learned potential PET-MAD, 64 runs (161 atoms): 2,015 to 6,331 s each on 4 vCPUs (AMD EPYC, Intel Xeon).", "r²SCAN relaxation in our DFT code, 127 runs (161 atoms): 126 to 974 s each on 16 vCPUs (AMD EPYC, Intel Xeon).", "HSE06 single point in our DFT code, 4 runs (161 atoms): 677 to 1,255 s each on 16 vCPUs (AMD EPYC, Intel Xeon)."]}